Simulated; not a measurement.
{"formula": "LaY5Sc2", "space_group": "Pbam", "property": "electric field gradients and quadrupole couplings", "method": {"name": "r²SCAN", "program": "dft", "known_error": "In our tests on 74 crystals, none a known magnet or with a U, 83 quadrupole couplings lay typically 10% from the measured ones, but small ones can be far off, and in four salts with nearly degenerate d orbitals Fe's Mössbauer splittings were mostly 1.6 to 3 times too large."}, "notes": ["The gradients are for atoms at rest. Vzz is the tensor's principal value of largest size. A coupling is the size of eQVzz/h, for the isotope's tabulated quadrupole moment Q (Stone, IAEA, INDC(NDS)-0833, 2021). A site's number counts its element's sites in the structure's order.", "The remaining notes are on the crystal's structure and ground state.", "r²SCAN can give a metal moments that are too large, or that the real one lacks, and can choose the wrong order."], "caution": "Some of these results are doubtful; see the notes after them.", "structure": {"cell": {"a": 11.464, "b": 12.26, "c": 7.257}, "sites": [["La", "4g", 0.2467, 0.425, 0], ["Y", "4e", 0, 0, 0.2562], ["Y", "4g", -0.001, 0.7467, 0], ["Y", "4h", -0.0003, 0.2542, 0.5], ["Y", "8i", 0.2498, 0.6712, 0.2578], ["Sc", "4f", 0, 0.5, 0.2716], ["Sc", "4h", 0.2441, 0.4218, 0.5]], "relaxed_in": "r²SCAN", "starting_structure": "a calculated one from the Alexandria database"}, "values": {"sites": {"La": {"Vzz_1e21_V_per_m2": 6.71, "asymmetry": 0.87, "isotope": "139La", "quadrupole_coupling_size_MHz": 33.4, "highest_NQR_line_MHz": 6.58}, "Y1": {"Vzz_1e21_V_per_m2": 2.39, "asymmetry": 0.13}, "Y2": {"Vzz_1e21_V_per_m2": 5.75, "asymmetry": 0.09}, "Y3": {"Vzz_1e21_V_per_m2": 2.79, "asymmetry": 0.49}, "Y4": {"Vzz_1e21_V_per_m2": -2.22, "asymmetry": 0.72}, "Sc1": {"Vzz_1e21_V_per_m2": 0.8, "asymmetry": 0.12, "Vzz_axis": "at 90° to its shortest bond (to Sc)", "isotope": "45Sc", "quadrupole_coupling_size_MHz": 4.25, "highest_NQR_line_MHz": 0.91}, "Sc2": {"Vzz_1e21_V_per_m2": -1.24, "asymmetry": 0.81, "isotope": "45Sc", "quadrupole_coupling_size_MHz": 6.59, "highest_NQR_line_MHz": 1.31}}}, "ground_state": {"method": "r²SCAN", "program": "dft", "energy_above_hull_meV_per_atom": 74, "magnetic_order": "antiferromagnetic"}, "notes_on_the_results": {"notes": ["At La, Y1, Y2, Y3 and Y4, a coarser mesh of k-points may change the gradient by up to a quarter, or by 0.04 × 10²¹ V/m² where it is small.", "The gradients are those of the magnetic state, whose order, uneven filling of the orbitals or slight distortion can give a site a gradient or an asymmetry that the structure's symmetry forbids. Where it makes a site's atoms differ, the largest is given. Vzz runs from −0.74 to +0.80 at Sc1, from −1.24 to −1.13 at Sc2, from +1.91 to +2.39 at Y1, from +5.36 to +5.75 at Y2, from +2.29 to +2.79 at Y3 and from −2.22 to +1.87 at Y4. An NQR line leaves out the hyperfine field of that order, which would split it.", "Where the asymmetry is near 1, Vzz's sign and axis say little.", "The remaining notes are on the crystal's structure and ground state.", "In its magnetic order, a distortion shifts atoms by up to 0.04 Å, which is averaged out in the structure that is given."]}, "run_times": {"this_property": ["r²SCAN single point with electric field gradients (64 atoms, 63 k-points, spin-polarised): 28 min on 32 vCPUs (Intel Xeon).", "r²SCAN single point with electric field gradients (64 atoms, 36 k-points, spin-polarised): 34 min on 16 vCPUs (Intel Xeon).", "Together these used 24 vCPU-hours."]}}